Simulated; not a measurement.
{"formula": "MoFe4Al3", "space_group": "P4/mmm", "property": "electric field gradients and quadrupole couplings", "method": {"name": "r²SCAN", "program": "dft", "known_error": "In our tests on 74 crystals, none a known magnet or with a U, 83 quadrupole couplings lay typically 10% from the measured ones, but small ones can be far off, and in four salts with nearly degenerate d orbitals Fe's Mössbauer splittings were mostly 1.6 to 3 times too large."}, "notes": ["The gradients are for atoms at rest. Vzz is the tensor's principal value of largest size. A coupling is the size of eQVzz/h, for the isotope's tabulated quadrupole moment Q (Stone, IAEA, INDC(NDS)-0833, 2021). A site's number counts its element's sites in the structure's order.", "The gradients are those of the magnetic state, whose order, uneven filling of the orbitals or slight distortion can give a site a gradient or an asymmetry that the structure's symmetry forbids. Where it makes a site's atoms differ, the largest is given. An NQR line leaves out the hyperfine field of that order, which would split it.", "The remaining notes are on the crystal's structure and ground state.", "r²SCAN puts the magnetic metals Cr, Fe and Co too low in energy beside many of their compounds, so one that has been made can seem unstable, most of all where that element is among its competing phases.", "r²SCAN can give a metal moments that are too large, or that the real one lacks, and can choose the wrong order."], "caution": "Some of these results are doubtful; see the notes after them.", "structure": {"cell": {"a": 4.247, "c": 5.689}, "sites": [["Mo", "1a", 0, 0, 0], ["Fe", "4i", 0, 0.5, 0.2553], ["Al", "1b", 0, 0, 0.5], ["Al", "1c", 0.5, 0.5, 0], ["Al", "1d", 0.5, 0.5, 0.5]], "relaxed_in": "r²SCAN", "starting_structure": "a calculated one from the Alexandria database"}, "values": {"sites": {"Mo": {"Vzz_1e21_V_per_m2": -3.54, "asymmetry": 0.04, "isotope": "95Mo", "quadrupole_coupling_size_MHz": 1.88, "highest_NQR_line_MHz": 0.564}, "Fe": {"Vzz_1e21_V_per_m2": -2.08, "asymmetry": 0.81}, "Al1": {"Vzz_1e21_V_per_m2": -1.94, "asymmetry": 0.07, "Vzz_axis": "along c", "isotope": "27Al", "quadrupole_coupling_size_MHz": 6.87, "highest_NQR_line_MHz": 2.06}, "Al2": {"Vzz_1e21_V_per_m2": 1.19, "asymmetry": 0.34, "Vzz_axis": "along c (towards a neighbouring Al)", "isotope": "27Al", "quadrupole_coupling_size_MHz": 4.23, "highest_NQR_line_MHz": 1.24}, "Al3": {"Vzz_1e21_V_per_m2": 0.84, "asymmetry": 0.94, "Vzz_axis": "along c", "isotope": "27Al", "quadrupole_coupling_size_MHz": 2.99, "highest_NQR_line_MHz": 0.8}}}, "ground_state": {"method": "r²SCAN", "program": "dft", "energy_above_hull_meV_per_atom": 105, "magnetic_order": "antiferromagnetic"}, "notes_on_the_results": {"notes": ["By Löwdin's projections, Al1's p orbital along the axis of Vzz holds 0.99 electrons, and the two across it 0.82 each on average; Al2's p orbital along the axis of Vzz holds 0.78 electrons, and the two across it 0.93 each on average; Al3's p orbital along the axis of Vzz holds 0.78 electrons, and the two across it 0.85 each on average. These counts move charge from anions to cations, so they compare only between sites with like neighbours, and to about 0.03 electron. In our tests an imbalance of under 0.2 electron followed the gradient poorly.", "At Mo and Fe, a coarser mesh of k-points may change the gradient by up to a quarter, or by 0.04 × 10²¹ V/m² where it is small.", "Where the asymmetry is near 1, Vzz's sign and axis say little.", "The remaining notes are on the crystal's structure and ground state.", "In its magnetic order, a distortion strains the crystal by up to 0.9%, which is averaged out in the structure that is given."]}, "run_times": {"this_property": ["r²SCAN single point with electric field gradients, 2 runs (16 atoms, spin-polarised): 53 s (432 k-points) and 95 s (896 k-points) on 16 vCPUs (AMD EPYC).", "r²SCAN single point (16 atoms, 432 k-points, spin-polarised): 1.7 min on 16 vCPUs (AMD EPYC).", "Together these used 67 vCPU-minutes."]}}